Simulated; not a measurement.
{"formula": "Sc7In3N2", "space_group": "Cmmm", "property": "phonon spectrum", "method": {"name": "harmonic phonons by finite displacements in r²SCAN", "program": "The DFT code for the forces and phonopy 4.13 for the interpolation, with our own scripts for the force constants and sums", "known_error": "In our tests on crystals that r²SCAN makes metals without moments, the entropy at 298 K was typically 2% from the measured one and at worst 13% too low (13 crystals), the highest optical frequency at Γ, without any longitudinal shift, typically 4% and at worst 14% (14), and the zone's boundary wasn't tested."}, "notes": ["The force constants are from frozen waves at 6 distinct wavevectors, on a superlattice that is at least 8 Å across. One 10.5 Å across wasn't run, since it might have passed our limits on one calculation's memory, time or number of runs.", "The electrons are smeared by 0.15 eV, which weakens any anomaly that comes from the Fermi surface.", "On a superlattice under 10 Å across the displacements may be off by 5% or more, since it has few of the long waves on which they rest.", "The sums over the modes are given whether or not the crystal survives to each temperature, and leave out anharmonicity, thermal expansion and the electrons' part.", "The k-points can move a metal's low modes far: in our tests a denser mesh raised one by half in one metal, and made a large imaginary one real in another.", "An instability that the Fermi surface causes between the calculated wavevectors could be missed, as could a weak one to a uniform strain.", "The Debye temperature is that of a Debye spectrum with the same mean frequency, and can lie far from the usual one, which rests on the sound waves.", "The dispersion's lines are in the reciprocal axes of the conventional cell, and run from Γ up to the wave that doubles the primitive cell. A point with * is interpolated, which is least sure for the lowest branches, and can make a real mode imaginary. On a superlattice under 10 Å across, a low mode with * can be off by half or more, as one was in our test of HfVGe.", "Wavevectors q are in the reciprocal axes of the conventional cell. After ≡ comes the shortest equivalent one."], "values": {"has_imaginary_modes": false, "highest_frequency_cm-1": 524, "optical_frequencies_at_gamma_cm-1": [78, 91, 96, 102, 106, 117, 149, 152, 155, 158, 158, 178, 192, 194, 203, 208, 212, 218, 225, 227, 246, 266, 266, 278, 283, 286, 291, 443, 456, 459, 461, 484, 487], "frequencies_at_zone_boundary_cm-1": {"q = (1, 0, 0) ≡ (0, 1, 0)": [39, 48, 58, 60, 69, 81, 103, 113, 118, 148, 153, 155, 156, 166, 166, 188, 195, 196, 210, 217, 217, 227, 228, 257, 262, 268, 275, 281, 288, 290, 446, 453, 459, 462, 483, 487], "q = (0, 0, 1/2)": [80, 96, 100, 106, 109, 112, 121, 121, 128, 143, 160, 161, 162, 182, 188, 189, 193, 201, 205, 207, 212, 219, 233, 237, 240, 246, 249, 251, 304, 333, 431, 440, 447, 447, 514, 522], "q = (1, 0, 1/2) ≡ (0, 1, 1/2)": [83, 95, 100, 105, 112, 113, 116, 122, 128, 138, 162, 167, 170, 176, 176, 180, 206, 206, 207, 208, 213, 229, 229, 230, 231, 246, 247, 254, 305, 331, 431, 440, 446, 448, 512, 524], "q = (1/2, 1/2, 1/2)": [91, 91, 96, 97, 112, 117, 117, 118, 119, 121, 126, 134, 146, 156, 163, 187, 193, 207, 213, 219, 230, 230, 239, 242, 245, 254, 257, 264, 343, 361, 423, 431, 443, 449, 497, 503], "q = (1/2, 1/2, 0)": [92, 95, 106, 106, 110, 112, 113, 120, 125, 138, 161, 163, 165, 169, 183, 190, 193, 205, 205, 210, 212, 223, 223, 229, 240, 241, 259, 267, 293, 315, 438, 449, 465, 475, 478, 480]}, "dispersion_cm-1": {"(ζ, 0, 0)": {"ζ = 0": [0, 0, 0, 78, 91, 96, 102, 106, 117, 149, 152, 155, 158, 158, 178, 192, 194, 203, 208, 212, 218, 225, 227, 246, 265, 266, 278, 283, 286, 291, 443, 456, 459, 461, 484, 487], "ζ = 1/2*": [92, 95, 106, 106, 110, 112, 113, 120, 124, 140, 154, 161, 169, 178, 180, 183, 195, 205, 208, 210, 212, 221, 223, 229, 240, 241, 259, 267, 293, 315, 438, 449, 465, 475, 478, 480], "ζ = 1": [39, 48, 58, 60, 69, 81, 103, 113, 118, 148, 153, 155, 156, 166, 166, 188, 195, 196, 210, 217, 217, 227, 228, 257, 262, 268, 275, 281, 288, 290, 446, 453, 459, 462, 483, 487]}, "(0, ζ, 0)": {"ζ = 0": [0, 0, 0, 78, 91, 96, 102, 106, 117, 149, 152, 155, 158, 158, 178, 192, 194, 203, 208, 212, 218, 225, 227, 246, 265, 266, 278, 283, 286, 291, 443, 456, 459, 461, 484, 487], "ζ = 1/2*": [23, 27, 40, 69, 78, 98, 100, 109, 117, 150, 151, 155, 155, 163, 173, 190, 194, 198, 209, 216, 217, 226, 227, 251, 265, 267, 277, 282, 287, 290, 445, 454, 460, 461, 483, 487], "ζ = 1": [39, 48, 58, 60, 69, 81, 103, 113, 118, 148, 153, 155, 156, 166, 166, 188, 195, 196, 210, 217, 217, 227, 228, 257, 262, 268, 275, 281, 288, 290, 446, 453, 459, 462, 483, 487]}, "(0, 0, ζ)": {"ζ = 0": [0, 0, 0, 78, 91, 96, 102, 106, 117, 149, 152, 155, 158, 158, 178, 192, 194, 203, 208, 212, 218, 225, 227, 246, 265, 266, 278, 283, 286, 291, 443, 456, 459, 461, 484, 487], "ζ = 1/4*": [68, 71, 82, 93, 97, 98, 105, 114, 122, 152, 157, 165, 167, 172, 172, 191, 194, 199, 202, 213, 214, 218, 234, 236, 255, 263, 264, 272, 294, 309, 437, 450, 451, 453, 498, 504], "ζ = 1/2": [80, 96, 100, 106, 109, 112, 121, 121, 128, 143, 160, 161, 162, 182, 188, 189, 193, 201, 205, 207, 212, 219, 233, 237, 240, 246, 249, 251, 304, 333, 431, 440, 447, 447, 514, 522]}}, "density_of_states": {"bin_width_cm-1": 40, "percent_of_modes": [0, 2, 20, 10, 16, 15, 13, 4, 2, 0, 3, 8, 5, 0]}, "mean_frequency_cm-1": 228, "mean_frequency_by_element_cm-1": {"Sc": 216, "In": 113, "N": 443}, "debye_temperature_of_the_mean_frequency_K": 438, "widest_gap_cm-1": 62, "branch_groups": [{"branches": 30, "range_cm-1": [0, 361], "kinetic_energy_percent": {"Sc": 68, "In": 30}}, {"branches": 6, "range_cm-1": [423, 524], "kinetic_energy_percent": {"N": 91}}], "zero_point_energy_meV_per_atom": 42.4, "vibrational_free_energy_meV_per_atom": {"50 K": 42, "100 K": 40, "200 K": 25, "298 K": 2, "600 K": -113, "1000 K": -323}, "vibrational_entropy_J_per_K_mol_atoms": {"50 K": 1.9, "100 K": 7.8, "200 K": 19.1, "298 K": 27.5, "600 K": 43.9, "1000 K": 56.4}, "isochoric_heat_capacity_J_per_K_mol_atoms": {"50 K": 4.8, "100 K": 12.5, "200 K": 19.6, "298 K": 22.2, "600 K": 24.2, "1000 K": 24.7}, "isochoric_specific_heat_at_298_K_J_per_g_K": 0.387, "mean_on_site_force_constant_N_per_m": {"Sc": 136, "In": 93, "N": 167}, "rms_displacement_along_one_axis_at_298_K_Å": {"Sc": 0.074, "In": 0.079, "N": 0.071}, "rms_displacement_along_one_axis_at_0_K_Å": {"Sc": 0.044, "In": 0.037, "N": 0.054}, "rms_displacement_by_axis_at_298_K_Å": {"Sc": {"a": 0.073, "b": 0.074, "c": 0.075}, "In": {"a": 0.081, "b": 0.082, "c": 0.074}, "N": {"a": 0.071, "b": 0.073, "c": 0.067}}}, "structure": {"cell": {"a": 4.481, "b": 22.636, "c": 4.399}, "sites": [["Sc", "2a", 0, 0, 0], ["Sc", "4i", 0, 0.1975, 0], ["Sc", "4i", 0, 0.3988, 0], ["Sc", "4j", 0, 0.0967, 0.5], ["In", "2c", 0.5, 0, 0.5], ["In", "4j", 0, 0.3047, 0.5], ["N", "4i", 0, 0.0983, 0]], "relaxed_in": "r²SCAN", "starting_structure": "a calculated one from the Alexandria database"}, "ground_state": {"method": "r²SCAN", "program": "dft", "energy_above_hull_meV_per_atom": 34, "magnetic_order": "none"}, "notes_on_the_results": {"notes": ["The zone's boundary is listed only where a wave doubles the cell. The softest mode there has 52% of its kinetic energy on In and 43% on Sc, and moves the atoms mostly along a."]}, "run_times": {"this_property": ["r²SCAN single point, 57 runs: from 22 s (12 atoms, 480 k-points) to 4.1 min (24 atoms, 240 k-points) on 16 vCPUs, summing to 1.8 h.", "phonopy, phonon spectrum and thermal properties from given force constants (12 atoms): 2 s on 4 vCPUs (AMD EPYC).", "phonopy, phonon density of states from given force constants (12 atoms): 2 s on 4 vCPUs (AMD EPYC).", "phonopy, phonon dispersion from given force constants (12 atoms): 2 s on 4 vCPUs (AMD EPYC).", "Together these used 28 vCPU-hours."]}}